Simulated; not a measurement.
{"formula": "Co3O4", "space_group": "Fd-3m", "property": "band gap and magnetic moments under pressure", "method": {"name": "r²SCAN+U (U = 2.3 eV on Co), from cells of slightly less and more volume with the shape and atoms relaxed, at 0 K", "program": "dft", "known_error": "In our tests of r²SCAN on nine mostly stiff crystals without moments, the gap's dE/d ln V was on average 1.0 eV from the measured one and its dE/dP 7 meV per GPa, though a soft crystal's error per GPa can be many times that, and those tests say nothing of a magnet's slopes."}, "notes": ["The remaining notes are on the crystal's structure and ground state.", "In our tests on oxides, the gap in r²SCAN with a U missed measured ones by 0.5 eV on average, and was about as often too wide as too narrow.", "r²SCAN+U can choose the wrong magnetic order, or give one to a crystal that really has none."], "caution": "Some of these results are doubtful; see the notes after them.", "structure": {"origin_choice": 2, "cell": {"a": 8.085}, "sites": [["Co", "8a", 0.125, 0.125, 0.125], ["Co", "16d", 0.5, 0.5, 0.5], ["O", "32e", 0.2639, 0.2639, 0.2639]], "relaxed_in": "r²SCAN+U (U = 2.3 eV on Co)", "starting_structure": "a measured one from the Crystallography Open Database"}, "values": {"gap_slope_with_pressure_meV_per_GPa": 0.2, "gap_slope_with_log_volume_eV": -0.04, "least_direct_gap_slope_with_log_volume_eV": -0.37, "log_moment_slope_with_log_volume": 1.49, "hydrostatic_bulk_modulus_GPa": 220}, "measured": ["The measured bulk modulus is 190.5 GPa, corrected for a porosity of 6.2%, at room temperature, by resonant ultrasound spectroscopy, on a polycrystal (quoted by Meena et al., Indian Journal of Pure & Applied Physics, 2018).", "Crystals usually soften as they warm, so a modulus that is measured at room temperature tends to lie below the true one at 0 K.", "Measured: bulk modulus 190 GPa."], "ground_state": {"method": "r²SCAN+U", "program": "dft", "energy_above_hull_meV_per_atom": 0, "band_gap_eV": 2.38, "magnetic_order": "antiferromagnetic"}, "notes_on_the_results": {"notes": ["With 2% less and more volume (steps of 0.02 in ln V), and the shape and atoms relaxed, in the same magnetic order, the pressure changes by +4.62 and −4.18 GPa, which is a bulk modulus of 220 GPa.", "The r²SCAN+U gap changes by +1 meV when squeezed and by −1 meV when stretched, so dE/d ln V is −0.04 eV and dE/dP is 0.2 meV per GPa.", "The least direct gap changes by +6 meV when squeezed and by −9 meV when stretched, so its dE/d ln V is −0.37 eV and its dE/dP is 1.7 meV per GPa.", "The integral of the spin density's size, which is 0.48 μB per atom, changes by −2.70% when squeezed and by +3.24% when stretched, so d ln m/d ln V is 1.49.", "A slope of under 1 eV in the volume is within the method's error, so even its sign is unsure."]}, "run_times": {"this_property": ["r²SCAN+U relaxation in a fixed cell, 5 runs (28 atoms, 196 k-points, spin-polarised): from 32 s (2 steps) to 44 s (3 steps) on 16 vCPUs (AMD EPYC), summing to 3.2 min.", "r²SCAN+U single point with band energies, 3 runs (28 atoms, 196 k-points, spin-polarised): from 24 s to 34 s (both of those: bands at 28 k-points) on 16 vCPUs (AMD EPYC), summing to 85 s.", "Together these used 73 vCPU-minutes."]}}